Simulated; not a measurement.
{"series": "Defects on Ga's site in GaN, at a charge of 0, as scatterers of heat", "what_changes": "the guest", "about": "These values are gathered from the members' own records, and the series may have further members that aren't given here. A pair of members is compared in the methods that have both. The methods disagree on it if two put it in opposite orders, each by more than any stated margin, and it's otherwise too close to tell if one is within that margin. Signs are counted likewise. A percentage is null where the mean size is within the margin. Agreement between methods doesn't show that they're right.", "quantities": [{"quantity": "the thermal resistivity that 1e20 defects per cm³ add at 300 K, in m K/kW", "methods_and_checks": ["Each value is from VASP's force constants in that method, our T-matrix for one defect, and phono3py's Boltzmann equation, with our own sum over the three lowest branches. HSE06 and PBEsol take part of their force constants from r²SCAN, so the three aren't independent. Scattering by free carriers is left out, and for dopants that give them the measured added resistivity is typically four times r²SCAN's. For other impurities r²SCAN's is typically off by a factor of 1.6, either way. Both missed our pass mark of 1.5. Defects nearly always lower the conductivity, so the tally of signs says little here."], "members": [{"member": "Li", "note": "It's rough in HSE06, for a reason that its own record gives.", "r²SCAN": 6.67, "HSE06": 7.09}, {"member": "B", "r²SCAN": 2.42, "HSE06": 2.22, "PBEsol": 2.47}, {"member": "Al", "r²SCAN": 1.66, "HSE06": 1.49, "PBEsol": 1.68}, {"member": "Sc", "r²SCAN": 1.65, "HSE06": 1.51, "PBEsol": 1.67}, {"member": "Cr", "note": "It's rough in HSE06 and PBEsol, for a reason that its own record gives.", "r²SCAN": 3.78, "HSE06": 3.43, "PBEsol": 5.42}, {"member": "Mn", "r²SCAN": 3.86, "HSE06": 6.31, "PBEsol": 3.17}, {"member": "Fe", "r²SCAN": 0.461, "HSE06": 0.386, "PBEsol": 0.58}, {"member": "Ni", "r²SCAN": 0.423, "HSE06": 0.306, "PBEsol": 0.688}, {"member": "Cu", "note": "It's rough in every method, for a reason that its own record gives.", "r²SCAN": 4.49, "HSE06": 5.23, "PBEsol": 9.36}, {"member": "As", "r²SCAN": 4.82, "HSE06": 4.65, "PBEsol": 5.67}, {"member": "Y", "r²SCAN": 4.05, "HSE06": 3.91, "PBEsol": 4.02}, {"member": "Pd", "r²SCAN": 4.15, "HSE06": 3.67, "PBEsol": 4.32}, {"member": "In", "r²SCAN": 2.7, "HSE06": 2.53, "PBEsol": 2.68}, {"member": "Sb", "r²SCAN": 7.62, "HSE06": 7.07}, {"member": "La", "r²SCAN": 7.03, "HSE06": 6.84, "PBEsol": 7.15}, {"member": "Gd", "r²SCAN": 6.38, "HSE06": 6.17, "PBEsol": 6.48}, {"member": "Er", "r²SCAN": 6.16, "HSE06": 6.0, "PBEsol": 6.28}, {"member": "Pt", "r²SCAN": 6.69, "HSE06": 6.33, "PBEsol": 6.88}, {"member": "Bi", "r²SCAN": 8.57, "HSE06": 8.77, "PBEsol": 8.63}], "agreement": {"all methods": {"on_each_member's_sign": {"agree": 19, "disagree": 0}, "on_each_pair's_order": {"agree": 150, "disagree": 21}}, "HSE06 against r²SCAN": {"on_each_member's_sign": {"agree": 19, "disagree": 0}, "on_each_pair's_order": {"agree": 159, "disagree": 12}, "mean_difference": 0.0173, "mean_absolute_difference_as_percent_of_the_mean_size": 8.7, "mean_absolute_difference_in_changes_between_members_as_percent_of_their_mean_size": 19.2}, "PBEsol against r²SCAN": {"on_each_member's_sign": {"agree": 17, "disagree": 0}, "on_each_pair's_order": {"agree": 126, "disagree": 10}, "mean_difference": 0.462, "mean_absolute_difference_as_percent_of_the_mean_size": 13.5, "mean_absolute_difference_in_changes_between_members_as_percent_of_their_mean_size": 33.9}}}, {"quantity": "the fall in the conductivity, as a mean over directions, at 300 K with 1e20 defects per cm³, in per cent", "methods_and_checks": ["Each value is from VASP's force constants in that method, our T-matrix for one defect, and phono3py's Boltzmann equation, with our own sum over the three lowest branches. HSE06 and PBEsol take part of their force constants from r²SCAN, so the three aren't independent. Scattering by free carriers is left out, and for dopants that give them the measured added resistivity is typically four times r²SCAN's. For other impurities r²SCAN's is typically off by a factor of 1.6, either way. Both missed our pass mark of 1.5. Defects nearly always lower the conductivity, so the tally of signs says little here."], "members": [{"member": "Li", "note": "It's rough in HSE06, for a reason that its own record gives.", "r²SCAN": 61.2, "HSE06": 62.5}, {"member": "B", "r²SCAN": 36.4, "HSE06": 34.3, "PBEsol": 35.2}, {"member": "Al", "r²SCAN": 28.2, "HSE06": 25.9, "PBEsol": 27.0}, {"member": "Sc", "r²SCAN": 28.1, "HSE06": 26.2, "PBEsol": 26.9}, {"member": "Cr", "note": "It's rough in HSE06 and PBEsol, for a reason that its own record gives.", "r²SCAN": 47.2, "HSE06": 44.6, "PBEsol": 54.5}, {"member": "Mn", "r²SCAN": 47.7, "HSE06": 59.7, "PBEsol": 41.2}, {"member": "Fe", "r²SCAN": 9.8, "HSE06": 8.3, "PBEsol": 11.3}, {"member": "Ni", "r²SCAN": 9.1, "HSE06": 6.7, "PBEsol": 13.2}, {"member": "Cu", "note": "It's rough in every method, for a reason that its own record gives.", "r²SCAN": 51.5, "HSE06": 55.1, "PBEsol": 67.4}, {"member": "As", "r²SCAN": 53.3, "HSE06": 52.2, "PBEsol": 55.6}, {"member": "Y", "r²SCAN": 48.9, "HSE06": 47.8, "PBEsol": 47.1}, {"member": "Pd", "r²SCAN": 49.5, "HSE06": 46.2, "PBEsol": 48.8}, {"member": "In", "r²SCAN": 39.0, "HSE06": 37.2, "PBEsol": 37.2}, {"member": "Sb", "r²SCAN": 64.3, "HSE06": 62.4}, {"member": "La", "r²SCAN": 62.4, "HSE06": 61.6, "PBEsol": 61.2}, {"member": "Gd", "r²SCAN": 60.1, "HSE06": 59.1, "PBEsol": 58.9}, {"member": "Er", "r²SCAN": 59.3, "HSE06": 58.4, "PBEsol": 58.1}, {"member": "Pt", "r²SCAN": 61.3, "HSE06": 59.7, "PBEsol": 60.3}, {"member": "Bi", "r²SCAN": 67.0, "HSE06": 67.3, "PBEsol": 65.6}], "agreement": {"margin": 1.0, "all methods": {"on_each_member's_sign": {"agree": 19, "disagree": 0}, "on_each_pair's_order": {"agree": 145, "disagree": 16, "too_close_to_tell": 10}}, "HSE06 against r²SCAN": {"on_each_member's_sign": {"agree": 19, "disagree": 0}, "on_each_pair's_order": {"agree": 153, "disagree": 6, "too_close_to_tell": 12}, "mean_difference": -0.479, "mean_absolute_difference_as_percent_of_the_mean_size": 4.9, "mean_absolute_difference_in_changes_between_members_as_percent_of_their_mean_size": 14.7}, "PBEsol against r²SCAN": {"on_each_member's_sign": {"agree": 17, "disagree": 0}, "on_each_pair's_order": {"agree": 122, "disagree": 8, "too_close_to_tell": 6}, "mean_difference": 0.629, "mean_absolute_difference_as_percent_of_the_mean_size": 6.8, "mean_absolute_difference_in_changes_between_members_as_percent_of_their_mean_size": 23.2}}}, {"quantity": "the guest's mean stiffness against being moved alone, as a change in per cent from that of the atom that it replaces", "methods_and_checks": ["Each value is from VASP's force constants in that method, our T-matrix for one defect, and phono3py's Boltzmann equation, with our own sum over the three lowest branches. HSE06 and PBEsol take part of their force constants from r²SCAN, so the three aren't independent. Scattering by free carriers is left out, and for dopants that give them the measured added resistivity is typically four times r²SCAN's. For other impurities r²SCAN's is typically off by a factor of 1.6, either way. Both missed our pass mark of 1.5."], "members": [{"member": "Li", "note": "It's rough in HSE06, for a reason that its own record gives.", "r²SCAN": -82.0, "HSE06": -76.0}, {"member": "B", "r²SCAN": -17.0, "HSE06": -12.0, "PBEsol": -10.0}, {"member": "Al", "r²SCAN": 11.0, "HSE06": 11.0, "PBEsol": 12.0}, {"member": "Sc", "r²SCAN": 6.0, "HSE06": 8.0, "PBEsol": 8.0}, {"member": "Cr", "note": "It's rough in HSE06 and PBEsol, for a reason that its own record gives.", "r²SCAN": -6.0, "HSE06": -5.0, "PBEsol": -10.0}, {"member": "Mn", "r²SCAN": -27.0, "HSE06": -26.0, "PBEsol": -23.0}, {"member": "Fe", "r²SCAN": -7.0, "HSE06": -4.0, "PBEsol": -10.0}, {"member": "Ni", "r²SCAN": -23.0, "HSE06": -18.0, "PBEsol": -28.0}, {"member": "Cu", "note": "It's rough in every method, for a reason that its own record gives.", "r²SCAN": -44.0, "HSE06": -46.0, "PBEsol": -46.0}, {"member": "As", "r²SCAN": -9.0, "HSE06": -2.0, "PBEsol": -13.0}, {"member": "Y", "r²SCAN": 6.0, "HSE06": 9.0, "PBEsol": 9.0}, {"member": "Pd", "r²SCAN": -41.0, "HSE06": -37.0, "PBEsol": -42.0}, {"member": "In", "r²SCAN": 1.0, "HSE06": 3.0, "PBEsol": 2.0}, {"member": "Sb", "r²SCAN": -8.0, "HSE06": -1.0}, {"member": "La", "r²SCAN": -9.0, "HSE06": -5.0, "PBEsol": -7.0}, {"member": "Gd", "r²SCAN": 11.0, "HSE06": 13.0, "PBEsol": 14.0}, {"member": "Er", "r²SCAN": 15.0, "HSE06": 18.0, "PBEsol": 19.0}, {"member": "Pt", "r²SCAN": -47.0, "HSE06": -41.0, "PBEsol": -47.0}, {"member": "Bi", "r²SCAN": -2.0, "HSE06": -1.0, "PBEsol": -1.0}], "agreement": {"margin": 2.0, "all methods": {"on_each_member's_sign": {"agree": 15, "disagree": 0, "too_close_to_tell": 4}, "on_each_pair's_order": {"agree": 151, "disagree": 6, "too_close_to_tell": 14}}, "HSE06 against r²SCAN": {"on_each_member's_sign": {"agree": 15, "disagree": 0, "too_close_to_tell": 4}, "on_each_pair's_order": {"agree": 155, "disagree": 2, "too_close_to_tell": 14}, "mean_difference": 3.16, "mean_absolute_difference_as_percent_of_the_mean_size": 17.2, "mean_absolute_difference_in_changes_between_members_as_percent_of_their_mean_size": 10.5}, "PBEsol against r²SCAN": {"on_each_member's_sign": {"agree": 15, "disagree": 0, "too_close_to_tell": 2}, "on_each_pair's_order": {"agree": 124, "disagree": 3, "too_close_to_tell": 9}, "mean_difference": 0.529, "mean_absolute_difference_as_percent_of_the_mean_size": 16.7, "mean_absolute_difference_in_changes_between_members_as_percent_of_their_mean_size": 17.0}}}]}